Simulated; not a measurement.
{"formula": "Sc2RuGe2", "space_group": "C2/m", "property": "Mössbauer parameters", "of": {"nucleus": "99Ru"}, "method": {"name": "r²SCAN", "program": "dft", "known_error": "In our tests its isomer shifts missed 11 measured ones by 0.06 mm/s on average, of a range of 1.9."}, "notes": ["The parameters are for atoms at rest. Velocities are for the γ ray of 89.4 keV. The coupling is eQVzz, for the excited level's tabulated quadrupole moment Q of +231 mb (Stone, IAEA, INDC(NDS)-0833, 2021).", "The isomer shift is against Ru metal, from the density at the nucleus by a straight line that is fitted to the measured shifts of 11 sites. Four of those are complex ions, which we calculated in salts of our own choice. We haven't compared this nucleus's calculated couplings with measured ones."], "values": {"sites": {"Ru": {"isomer_shift_mm_per_s": -0.34, "quadrupole_coupling_mm_per_s": 0.39, "Vzz_1e21_V_per_m2": 5.04, "asymmetry": 0.67, "Vzz_axis": "towards a neighbouring Ge"}}}, "structure": {"cell": {"a": 10.231, "b": 4.137, "c": 9.623, "beta": 117.69}, "sites": [["Sc", "4i", 0.0002, 0, 0.3277], ["Sc", "4i", 0.18, 0, 0.1109], ["Ru", "4i", 0.2719, 0, 0.6321], ["Ge", "4i", 0.3595, 0, 0.4317], ["Ge", "4i", 0.4792, 0, 0.122]], "relaxed_in": "r²SCAN", "starting_structure": "a calculated one, made by putting other elements into a structure from the Materials Project or the Crystallography Open Database and relaxing it with the learned potential PET-OMat"}, "ground_state": {"method": "r²SCAN", "program": "dft", "energy_above_hull_meV_per_atom": 40, "magnetic_order": "none"}, "notes_on_the_results": {"notes": ["By Löwdin's projections, Ru's d orbitals hold 7.54 electrons, and dxy + dx²−y² − (dxz + dyz)/2 − dz² is +0.09, with z along the axis of Vzz. These counts move charge from anions to cations, so they compare only between sites with like neighbours, and to about 0.03 electron. A positive imbalance makes Vzz more positive, but uneven p orbitals, which aren't counted, often outweigh it.", "The remaining notes are on the crystal's structure and ground state.", "Another structure of this formula, one from Alexandria in space group P4/mbm, lies 20 meV per atom below the crystal."]}, "run_times": {"this_property": ["r²SCAN single point with electric field gradients, 2 runs (10 atoms): 24 s (2,240 k-points) and 26 s (1,080 k-points) on 16 vCPUs.", "r²SCAN single point (10 atoms, 540 k-points): 39 s on 16 vCPUs (Intel Xeon).", "Together these used 24 vCPU-minutes."]}}